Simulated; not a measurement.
{"material": "amorphous Sn₆₈Zn₃₂ oxide", "family": "amorphous oxide semiconductors", "design": {"base": "Sn", "second": "Zn", "second_percent": 32, "third": null, "third_percent": 0, "fourth": null, "fourth_percent": 0}, "nominal_atomic_percent": {"O": 62.69, "Sn": 25.37, "Zn": 11.94}, "method": "One cell of this glass, which learned potentials quenched from the melt and DFT then relaxed. One cell's values scatter about the glass's. Springs kept the hot anions from pairing. So fast a quench leaves more disorder than a real glass has, and the composition may really crystallise or unmix. VASP then calculated the cells in r²SCAN+rVV10 at one k-point, without spin. A cell counts as relaxed if no force is over 0.15 eV/Å. A learned potential proposes how the ions follow a strain or a field, and directions in which it slides are pinned. That can leave one cell's modulus a fifth too high. The moduli are Voigt's averages, an upper bound. Neighbours are counted within 1.32 times the cation's usual distance to its three nearest anions, and their means are over the cations. The mean bond length averages each kind of bond's median. The formation energy is from the elements' crystals and molecules, whose runs had their own cutoff and k-meshes, with no correction. The electrons' responses are plain r²SCAN's. ε∞ is from our DFT code, by perturbation theory on a 3×3×3 mesh, with the cells as VASP had relaxed them. The ions' part of κ is VASP's, with Born charges from a finite field at one k-point. The spectrum is VASP's, of independent electrons on a 3×3×3 mesh, with the empty bands raised by HSE06's shift. Tauc's line is fitted where α is 30,000 to 200,000 per cm, and no gap is given where it ends well below the cells' lowest transitions. The index is at 633 nm, from our DFT code's ε∞, with that spectrum's dispersion.", "check_against_measurements": {"summary": "Against measurements on dense films and bulk glasses of oxides and oxynitrides, this method's mean error, and its root-mean-square error in a change, were: density 1% low and 5% (45 cases); Young's modulus 18% low and 21% (29 cases); index 1% high and 3% (34 cases); dielectric constant κ 3% low and 37% (76 cases); Tauc gap 13% low and 23% (31 cases, and 1 with no value). Over amorphous materials of all sorts, they were 1% high and 2% for 50 bond lengths, and 1% high and 13% for 53 coordination numbers. No formation energy or thermal conductivity was compared. Those cases had ε∞ from VASP's finite field at one k-point, so the index and κ with our DFT code's ε∞ haven't been compared with measurements.", "properties": {"density": {"bar": "met", "least_change_taken_as_resolved": "12%"}, "Young's modulus": {"bar": "missed, with an error in a change of 21% (23% among films), against a bar of 11% and 64% for predicting no change", "least_change_taken_as_resolved": "26%"}, "refractive index": {"bar": "missed, with an error in a change of 4.1% among films, against a bar of 3.5% and 19% for predicting no change", "least_change_taken_as_resolved": "7%"}, "dielectric constant κ": {"bar": "missed, with an error in a change of 37% (45% among films), against a bar of 15% and 90% for predicting no change", "least_change_taken_as_resolved": "57%"}, "mean bond length": {"bar": "missed, with an error in a change of 2.7% among films, against a bar of 2% and 22% for predicting no change", "least_change_taken_as_resolved": "4%"}, "mean coordination number": {"bar": "missed, with an error in a change of 13% (15% among films), against a bar of 10% and 69% for predicting no change", "least_change_taken_as_resolved": "17%"}}}, "atoms_in_the_cell": {"O": 64, "Sn": 26, "Zn": 12}, "density_g_per_cm3": 6.289, "youngs_modulus_gpa": 107.859, "mean_coordination": 5.474, "mean_bond_length_angstrom": 2.051, "formation_energy_ev_per_atom": -1.698, "static_dielectric_constant": 14.029, "refractive_index": 2.119, "bulk_modulus_gpa": 98.753, "shear_modulus_gpa": 40.919, "electronic_dielectric_constant": 4.253, "hse06_gap_between_levels_at_gamma_ev": 2.148, "failures": [], "structure_from_the_learned_potential": {"cubic_cell_side_angstrom": 10.9, "positions_angstrom": {"O": [[2.378, 2.923, 6.969], [3.185, 6.087, 10.572], [5.367, 9.176, 5.334], [7.378, 5.025, 8.383], [8.654, 3.095, 4.813], [10.281, 4.672, 9.137], [3.63, 1.989, 1.153], [7.019, 10.779, 2.063], [5.419, 7.156, 8.371], [8.662, 2.689, 9.882], [1.975, 4.169, 1.565], [1.293, 0.603, 1.91], [7.728, 8.573, 3.567], [9.116, 6.075, 5.344], [4.463, 6.407, 3.877], [4.517, 1.192, 6.258], [9.469, 1.236, 2.572], [2.079, 0.293, 9.824], [4.177, 4.957, 7.649], [8.195, 0.084, 8.208], [10.614, 7.431, 7.454], [10.173, 10.033, 4.006], [3.115, 7.179, 6.593], [0.302, 4.544, 6.441], [1.624, 5.812, 8.305], [4.832, 0.41, 3.389], [8.788, 4.079, 1.653], [1.853, 3.218, 9.939], [9.924, 0.711, 0.143], [6.565, 4.997, 10.734], [8.302, 8.987, 6.008], [7.199, 5.061, 3.582], [6.37, 2.474, 7.692], [0.322, 8.589, 1.645], [2.819, 9.681, 4.336], [0.379, 1.362, 5.098], [5.014, 3.776, 5.475], [7.483, 6.874, 1.569], [2.401, 5.183, 4.999], [5.433, 8.604, 2.704], [2.381, 6.804, 2.503], [6.681, 2.472, 0.511], [0.184, 3.788, 3.595], [7.912, 7.642, 8.065], [5.606, 9.982, 7.766], [3.336, 8.68, 9.134], [10.763, 2.07, 7.875], [4.849, 10.757, 0.264], [4.582, 4.614, 1.669], [7.483, 0.641, 5.118], [6.135, 2.714, 2.958], [0.536, 7.892, 5.0], [4.675, 3.184, 9.523], [6.303, 8.391, 10.463], [9.861, 6.608, 3.076], [6.301, 6.594, 5.822], [8.895, 9.198, 1.014], [2.973, 9.04, 1.271], [2.721, 2.879, 3.832], [0.221, 6.146, 0.437], [10.59, 10.123, 8.563], [0.963, 8.151, 9.884], [2.033, 10.055, 6.793], [8.961, 6.778, 10.263]], "Sn": [[7.014, 6.669, 9.615], [10.742, 6.597, 9.24], [5.511, 1.254, 1.639], [1.256, 3.2, 5.248], [4.382, 2.91, 7.393], [6.45, 10.187, 4.0], [1.616, 9.693, 8.662], [9.377, 1.171, 4.547], [1.129, 6.47, 6.28], [6.788, 3.367, 9.44], [9.702, 0.991, 9.081], [3.07, 4.947, 3.052], [1.826, 7.431, 0.673], [0.929, 3.665, 8.29], [9.304, 4.738, 3.727], [6.643, 4.348, 1.753], [3.528, 8.339, 3.176], [4.421, 5.744, 5.814], [2.853, 0.127, 0.678], [3.483, 6.704, 8.642], [6.943, 8.839, 1.355], [10.397, 10.458, 1.788], [9.449, 8.044, 4.62], [9.567, 7.288, 1.249], [3.366, 3.882, 0.079], [6.425, 8.358, 6.889]], "Zn": [[6.695, 0.631, 7.146], [6.74, 3.304, 4.742], [9.629, 4.29, 10.842], [1.306, 2.503, 2.313], [1.051, 9.926, 5.082], [8.075, 5.787, 6.843], [9.168, 9.182, 7.75], [4.24, 1.886, 4.466], [8.593, 1.942, 0.972], [3.844, 10.207, 6.17], [6.532, 6.925, 3.714], [5.038, 9.595, 9.569]]}}, "structure_relaxed_by_dft": {"cubic_cell_side_angstrom": 10.893, "positions_angstrom": {"O": [[2.375, 2.92, 6.969], [3.181, 6.077, 10.567], [5.364, 9.16, 5.328], [7.365, 5.02, 8.378], [8.656, 3.09, 4.821], [10.256, 4.679, 9.106], [3.632, 1.985, 1.147], [7.027, 10.78, 2.062], [5.416, 7.156, 8.375], [8.669, 2.692, 9.884], [1.967, 4.159, 1.566], [1.295, 0.587, 1.911], [7.718, 8.559, 3.561], [9.13, 6.069, 5.345], [4.468, 6.401, 3.869], [4.512, 1.189, 6.261], [9.485, 1.251, 2.574], [2.09, 0.29, 9.821], [4.177, 4.956, 7.645], [8.174, 0.088, 8.213], [10.622, 7.446, 7.438], [10.153, 10.026, 3.999], [3.117, 7.185, 6.586], [0.298, 4.544, 6.426], [1.623, 5.813, 8.297], [4.829, 0.413, 3.381], [8.788, 4.079, 1.658], [1.821, 3.229, 9.94], [9.928, 0.698, 0.144], [6.551, 4.996, 10.728], [8.296, 8.979, 6.0], [7.198, 5.061, 3.59], [6.373, 2.484, 7.684], [0.318, 8.573, 1.638], [2.815, 9.674, 4.33], [0.379, 1.344, 5.104], [5.004, 3.771, 5.465], [7.474, 6.86, 1.553], [2.407, 5.183, 5.0], [5.419, 8.61, 2.691], [2.374, 6.784, 2.504], [6.674, 2.467, 0.497], [0.187, 3.784, 3.597], [7.914, 7.63, 8.058], [5.591, 9.977, 7.756], [3.325, 8.669, 9.117], [10.736, 2.076, 7.859], [4.857, 10.739, 0.274], [4.581, 4.609, 1.673], [7.47, 0.644, 5.116], [6.149, 2.718, 2.954], [0.545, 7.889, 4.981], [4.667, 3.18, 9.516], [6.303, 8.389, 10.459], [9.848, 6.603, 3.068], [6.3, 6.586, 5.826], [8.884, 9.191, 1.025], [2.972, 9.021, 1.271], [2.716, 2.873, 3.834], [0.213, 6.121, 0.434], [10.584, 10.126, 8.559], [0.957, 8.146, 9.88], [2.026, 10.067, 6.788], [8.957, 6.79, 10.247]], "Sn": [[7.007, 6.665, 9.617], [10.731, 6.598, 9.223], [5.517, 1.259, 1.638], [1.253, 3.186, 5.247], [4.382, 2.912, 7.387], [6.444, 10.179, 3.996], [1.613, 9.689, 8.654], [9.365, 1.167, 4.549], [1.135, 6.467, 6.262], [6.792, 3.366, 9.436], [9.687, 0.994, 9.077], [3.067, 4.931, 3.049], [1.818, 7.415, 0.676], [0.916, 3.668, 8.277], [9.301, 4.734, 3.728], [6.644, 4.361, 1.754], [3.52, 8.324, 3.175], [4.422, 5.744, 5.809], [2.86, 0.118, 0.687], [3.483, 6.694, 8.636], [6.933, 8.833, 1.361], [10.389, 10.446, 1.787], [9.447, 8.038, 4.613], [9.555, 7.28, 1.242], [3.355, 3.873, 0.079], [6.424, 8.355, 6.886]], "Zn": [[6.682, 0.639, 7.133], [6.742, 3.313, 4.75], [9.653, 4.299, 10.842], [1.285, 2.487, 2.313], [1.047, 9.952, 5.076], [8.088, 5.788, 6.85], [9.167, 9.177, 7.744], [4.246, 1.891, 4.462], [8.588, 1.936, 0.978], [3.843, 10.191, 6.177], [6.521, 6.917, 3.729], [5.027, 9.586, 9.564]]}}, "run_times": ["melt and quench on the learned potential PET-MAD-S 1.6, 3 runs (99 atoms): 2,217 to 3,724 s each on 16 vCPUs (Intel Xeon).", "r²SCAN response to a field in our DFT code, 4 runs (99 to 102 atoms): 28 to 36 s each on one H100."]}